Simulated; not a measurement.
{"property": "core-level binding energies and their shifts (XPS)", "surface": "amorphous HfO₂ with 6.7 OH per nm²", "species": "What this step leaves on the surface.", "step": "Later ligand exchange, on amorphous HfO₂ with 6.7 OH per nm²: first HfCp(NMe₂)₃ binds at O–H and loses NMe₂ as HNMe₂; and in this step the grafted group loses NMe₂ as HNMe₂ to another O–H", "equation": "O–H* + O–Hf(C₅H₅)(NMe₂)₂* → (O)₂Hf(C₅H₅)(NMe₂)* + HNMe₂", "notation": "A star marks what is bound to the surface. The atoms before a grafted atom count the surface's hydrogens that its ligands have taken, and it may be bonded to more. Cp is cyclopentadienyl and NMe₂ is dimethylamido.", "molecules": ["HfCp(NMe₂)₃, (cyclopentadienyl)tris(dimethylamido)hafnium", "HNMe₂, dimethylamine"], "structure_from": "r²SCAN+rVV10 in our DFT code relaxed it, after a search with a learned potential. In that functional the step's energy is -0.47 eV, where a negative one is downhill. That doesn't show that the step occurs, and the product may have lower forms.", "series": ["Core levels after a step on several surfaces: first HfCp(NMe₂)₃ binds at X–H and loses NMe₂ as HNMe₂; and in this step the grafted group loses NMe₂ as HNMe₂ to another X–H, changing the surface", "Core levels after a step on amorphous HfO₂ with 6.7 OH per nm²: first M(C₅H₅)(NMe₂)₃ binds at O–H and loses NMe₂ as HNMe₂; and in this step the grafted group loses NMe₂ as HNMe₂ to another O–H, changing the central atom M", "Core levels after a step on amorphous HfO₂ with 6.7 OH per nm²: first a precursor of Hf binds at O–H and loses NMe₂ as HNMe₂; and in this step the grafted group loses NMe₂ as HNMe₂ to another O–H, changing the rest of the precursor", "Core levels after a step on amorphous HfO₂ with 6.7 OH per nm²: HfCp(NMe₂)₃ loses one NMe₂ after another, the first as it arrives from the gas, changing the number of ligands already lost"], "slab": "The slab was cut from a glass that the learned potential PET-MAD-S 1.6 quenched from the melt, and that r²SCAN+rVV10 relaxed to zero stress. Its lower part is held, and carries three split water molecules. That potential placed the water, and annealed the slab, and r²SCAN+rVV10 then chose among several forms. Here its cell has 63 O, 29 Hf, 23 H, 7 C and N in all, on 1.19 nm², which makes 0.84 of the added species per nm². This is one patch of 1.2 nm² of one glass, whose sites differ from each other and from other patches'.", "definition": "A binding energy is the energy that takes one electron out of that atom's core shell, with the other electrons relaxed and the nuclei held, as in the main line of an X-ray photoelectron spectrum (XPS). It counts from the clean face's vacuum level, with the substrate's own lines held where they are on the clean face, as spectra are aligned in practice. A measured spectrum counts from the sample's Fermi level, and so lies several eV lower, so it's the distances between the lines here, the substrate's included, that compare with one. A shift is this line less the other, so that a positive one is a higher binding energy. Its initial-state part is the change in the depth of the shell's Kohn–Sham level without a hole, and its final-state part is the rest, which is negative where the hole is better screened. Satellites, multiplets and vibrations are left out.", "method": "Plane-wave PAW DFT in VASP 6.6.1, in r²SCAN, HSE06 and PBEsol, all on that one structure, with a cutoff of 450 eV, real-space projectors, Gaussian smearing of 0.05 eV, the Γ point, and the Coulomb kernel cut off across the vacuum. The PAW files are O, Hf_sv_GW, H, C and N_GW. Each energy is the difference of two self-consistent total energies, with and without the hole (ΔSCF). The hole is spherical and has no spin, and the rest of the core is frozen. The runs have no spin. The electron leaves the slab. Our own classical correction turns the thin slab, with a hole in every cell, into a thick solid with one hole. It treats the hole as a charge in a layered dielectric (after Komsa and Pasquarello, Phys. Rev. Lett. 110, 095505, 2013), whose permittivity is the slab's own answer to a field in r²SCAN. With a hole the bands' fillings are held, with few or no empty bands, so VASP's warnings of too few bands and of their order are expected. The energy is minimised until a step gains under 3 meV, or for at most 16 steps (twice, if those still gain over 30), in PBEsol from the ground state's orbitals, and then in each other functional from the last one's. That aims at the state which grows out of the ground state, though where the hole pulls an empty level down, electrons can drift into it. Charges are Bader's, from critic2, and count the hole's own. They're only a rough guide to a shift, since a hole makes its atom's basin swell, and the border between two atoms of one element moves easily. So a species' gain of Bader electrons overstates what the hole draws from the slab, most of all where its atom is bonded to the surface. A bond here is a distance within about 0.4 Å of the sum of two covalent radii.", "scale": "The calculation gives only differences, so each functional is made to match one measured line of each element, which no shift depends on: Hf 4f7/2 at 14.2 eV from the Fermi level in hafnium (as given by the X-Ray Data Booklet), with HSE06 made to match r²SCAN on HfCl4 gas instead; N 1s at 405.52 eV in NH3 gas (as given by Jana and Herbert, 2023); C 1s at 290.84 eV in CH4 gas (as given by Wang and Chong, 2025); O 1s at 539.9 eV in H2O gas (as given by Ozaki et al., 2016). ", "known_errors": "Our lab check was on OH, water and small molecules on oxides, half of them on TiO₂. r²SCAN missed 14 measured shifts between two lines of one element in one sample by 0.30 eV on average, or 11% of their mean size (HSE06 by 0.31 eV and PBEsol by 0.29 eV), and by 1.1 at most, and had the right sign in 14 of the 14 of 0.2 eV or more. It missed 4 distances between lines of unlike elements by 0.34 eV on average, or 0.16% (HSE06 by 0.26 eV and PBEsol by 0.53 eV), and by 0.5 at most. That met our own marks. It had no case like this one, with such a species on this sort of substrate, so these values' errors may be larger. A transition metal's own line in a compound is less sure: r²SCAN missed 6 measured shifts of Ti, Cr, Fe and Co between gases by 0.45 eV on average, or 18% (HSE06 by 0.30 eV). The scale of Hf is set in a metallic crystal, and carries over to other materials less well. On such scales r²SCAN's binding energies of gases were off from measurements by -0.1 to +0.1 eV for Sn, -1.2 to -0.3 eV for Ti, -1.1 to -0.3 eV for Cr, +0.3 to +0.4 eV for Fe and +0.2 to +0.9 eV for Co (at most 0.3%), and no other element was tested. A distance between such a line and another element's has that error too, and shifts between like compounds should be surer. On the molecules by which we chose the PAW files, r²SCAN's shifts differed on average from those of all-electron PySCF, whose whole core relaxes, by 0.04 eV for Hf (2%; 3 molecules; 0.25 eV in the final-state part alone), 0.04 eV for N (1%; 8 molecules; 0.02 eV in the final-state part alone), 0.05 eV for C (1%; 10 molecules; 0.03 eV in the final-state part alone) and 0.03 eV for O (2%; 8 molecules; 0.05 eV in the final-state part alone). In tests on a few insulators and semiconductors, a line moved by 0.03 eV on average and 0.16 at most with the holes twice as far apart, at the same coverage (21 holes, in PBEsol); by 0.03 eV on average and 0.10 at most with a thicker slab (9 holes, in PBEsol); by 0.01 eV on average and 0.08 at most with a finer k-mesh (15 holes, in PBEsol); by 0.03 eV on average and 0.13 at most with a cutoff of 600 eV and exact projectors (9 holes, in r²SCAN). Between our thin slabs of one compound, the distance of the substrate's own lines from each other varies by up to about 0.4 eV (0.7 in SrTiO₃). No shift of a surface species from a free molecule was checked against measurements, and such a one also has the error of the face's vacuum level. The lines are for this coverage, and include the field of the species in the other cells. In three PBEsol tests outside metals, a quarter of the coverage moved a line by 0.14 to 0.37 eV, or 14 to 27% of the species' change to the vacuum level. A line also depends on its structure: bonds 0.02 Å shorter moved one molecule's Hf 4f by 0.22 eV.", "substrate": {"about": "Its own lines are of a hole on one atom near the clean slab's middle, which is only 6 Å under its outermost atoms, moved by their initial-state shifts to the mean of that element's atoms there.", "binding_energy_eV": {"Hf 4f7/2": {"r²SCAN": 20.53, "HSE06": 20.5, "PBEsol": 20.19}, "O 1s": {"r²SCAN": 534.35, "HSE06": 534.35, "PBEsol": 534.51}}, "standard_deviation_of_those_atoms'_levels_in_r²SCAN_eV": {"Hf": 0.2, "O": 0.3}, "electronic_permittivity_in_the_slab's_middle_in_r²SCAN": 4.4, "change_of_the_vacuum_level_from_the_clean_face's_in_r²SCAN_eV": 0.08}, "lines": [{"line": "Hf 4f7/2", "atom": "Hf1", "which_is": "Hf in C7H11HfN, bonded to N and 5 C, and to 3 O of the surface", "atoms_like_it_with_itself": 1, "bond_lengths_ang": {"N": [2.31], "C": [2.5, 2.51, 2.52, 2.54, 2.55], "surface O": [1.92, 2.1, 2.15]}, "height_over_the_clean_face's_outermost_heavy_atom_ang": -0.4, "binding_energy_eV": {"r²SCAN": 20.58, "HSE06": 20.52, "PBEsol": 20.26}, "shifts": [{"from": "the substrate's own line", "eV": {"r²SCAN": 0.05, "HSE06": 0.03, "PBEsol": 0.07}, "initial-state_part_in_r²SCAN_eV": 0.0, "final-state_part_in_r²SCAN_eV": 0.05}, {"from": "free HfCp(NMe2)3's Hf bonded to 3 N and 5 C", "eV": {"r²SCAN": 0.13, "HSE06": 0.14, "PBEsol": 0.09}, "initial-state_part_in_r²SCAN_eV": 0.82, "final-state_part_in_r²SCAN_eV": -0.69}], "in_r²SCAN": {"bader_charge_without_and_with_the_hole_e": [2.44, 2.48], "species'_gain_of_bader_electrons_with_the_hole": 0.48, "correction_for_the_hole's_images_already_included_eV": 2.87}}, {"line": "N 1s", "atom": "N2", "which_is": "N in C7H11HfN, bonded to 2 C and Hf, and to Hf of the surface", "atoms_like_it_with_itself": 1, "bond_lengths_ang": {"C": [1.47, 1.47], "Hf": [2.31], "surface Hf": [2.29]}, "height_over_the_clean_face's_outermost_heavy_atom_ang": -0.8, "binding_energy_eV": {"r²SCAN": 402.46, "HSE06": 402.58, "PBEsol": 402.61}, "shifts": [{"from": "free HfCp(NMe2)3's N bonded to 2 C and Hf (the mean of 3 such atoms, at 402.88 eV in r²SCAN, which lie from 402.71 to 402.98)", "eV": {"r²SCAN": -0.41, "HSE06": -0.29, "PBEsol": -0.47}, "initial-state_part_in_r²SCAN_eV": 0.51, "final-state_part_in_r²SCAN_eV": -0.92}], "in_r²SCAN": {"bader_charge_without_and_with_the_hole_e": [-1.29, -1.21], "species'_gain_of_bader_electrons_with_the_hole": 0.23, "correction_for_the_hole's_images_already_included_eV": 2.79}}, {"line": "C 1s", "atom": "C3", "which_is": "C in C7H11HfN, bonded to 3 H and N", "atoms_like_it_with_itself": 2, "bond_lengths_ang": {"H": [1.09, 1.1, 1.1], "N": [1.47]}, "height_over_the_clean_face's_outermost_heavy_atom_ang": -0.2, "binding_energy_eV": {"r²SCAN": 289.77, "HSE06": 289.82, "PBEsol": 289.71}, "shifts": [{"from": "free HfCp(NMe2)3's C bonded to 3 H and N", "eV": {"r²SCAN": -0.98, "HSE06": -0.94, "PBEsol": -1.02}, "initial-state_part_in_r²SCAN_eV": -0.03, "final-state_part_in_r²SCAN_eV": -0.95}], "in_r²SCAN": {"bader_charge_without_and_with_the_hole_e": [0.3, -0.79], "species'_gain_of_bader_electrons_with_the_hole": 0.13, "range_of_the_like_atoms'_initial-state_shifts_from_this_one_eV": [0.0, 0.16], "correction_for_the_hole's_images_already_included_eV": 2.84}}, {"line": "C 1s", "atom": "C4", "which_is": "C in C7H11HfN, bonded to H, 2 C and Hf", "atoms_like_it_with_itself": 5, "bond_lengths_ang": {"H": [1.08], "C": [1.41, 1.42], "Hf": [2.55]}, "height_over_the_clean_face's_outermost_heavy_atom_ang": 1.2, "binding_energy_eV": {"r²SCAN": 289.17, "HSE06": 289.29, "PBEsol": 289.2}, "shifts": [{"from": "free HfCp(NMe2)3's C bonded to H, 2 C and Hf", "eV": {"r²SCAN": -0.76, "HSE06": -0.74, "PBEsol": -0.79}, "initial-state_part_in_r²SCAN_eV": 0.03, "final-state_part_in_r²SCAN_eV": -0.79}], "in_r²SCAN": {"bader_charge_without_and_with_the_hole_e": [-0.24, -1.28], "species'_gain_of_bader_electrons_with_the_hole": 0.2, "range_of_the_like_atoms'_initial-state_shifts_from_this_one_eV": [-0.1, 0.02], "correction_for_the_hole's_images_already_included_eV": 3.04}}, {"line": "O 1s", "atom": "O5", "which_is": "surface O bonded to H and Hf, and to Hf of the species", "atoms_like_it_with_itself": 1, "bond_lengths_ang": {"H": [0.97], "Hf": [2.33], "species Hf": [2.15]}, "hydrogen_bonds": ["accepted from O, 1.78 Å from the H", "donated to O, 2.22 Å from the H"], "height_over_the_clean_face's_outermost_heavy_atom_ang": -2.3, "binding_energy_eV": {"r²SCAN": 536.01, "HSE06": 535.99, "PBEsol": 536.01}, "shifts": [{"from": "the substrate's own line", "eV": {"r²SCAN": 1.66, "HSE06": 1.64, "PBEsol": 1.5}, "initial-state_part_in_r²SCAN_eV": 0.87, "final-state_part_in_r²SCAN_eV": 0.79}], "in_r²SCAN": {"bader_charge_without_and_with_the_hole_e": [-1.31, -0.82], "correction_for_the_hole's_images_already_included_eV": 2.64}}, {"line": "Hf 4f7/2", "atom": "Hf6", "which_is": "surface Hf bonded to 6 O, and to N of the species", "atoms_like_it_with_itself": 1, "bond_lengths_ang": {"O": [2.07, 2.08, 2.12, 2.19, 2.24, 2.33], "species N": [2.29]}, "height_over_the_clean_face's_outermost_heavy_atom_ang": -3.1, "binding_energy_eV": {"r²SCAN": 20.96, "HSE06": 20.96, "PBEsol": 20.59}, "shifts": [{"from": "the substrate's own line", "eV": {"r²SCAN": 0.44, "HSE06": 0.46, "PBEsol": 0.4}, "initial-state_part_in_r²SCAN_eV": 0.44, "final-state_part_in_r²SCAN_eV": 0.0}], "in_r²SCAN": {"bader_charge_without_and_with_the_hole_e": [2.65, 2.77], "correction_for_the_hole's_images_already_included_eV": 2.55}}, {"line": "O 1s", "atom": "O7", "which_is": "surface O bonded to 2 Hf, and to Hf of the species", "atoms_like_it_with_itself": 1, "bond_lengths_ang": {"Hf": [2.04, 2.23], "species Hf": [2.1]}, "height_over_the_clean_face's_outermost_heavy_atom_ang": -1.5, "binding_energy_eV": {"r²SCAN": 534.58, "HSE06": 534.57, "PBEsol": 534.71}, "shifts": [{"from": "the substrate's own line", "eV": {"r²SCAN": 0.23, "HSE06": 0.22, "PBEsol": 0.2}, "initial-state_part_in_r²SCAN_eV": 0.2, "final-state_part_in_r²SCAN_eV": 0.03}], "in_r²SCAN": {"bader_charge_without_and_with_the_hole_e": [-1.31, -0.79], "correction_for_the_hole's_images_already_included_eV": 2.68}}, {"line": "O 1s", "atom": "O8", "which_is": "surface O bonded to Hf, and to Hf of the species", "atoms_like_it_with_itself": 1, "bond_lengths_ang": {"Hf": [2.01], "species Hf": [1.92]}, "height_over_the_clean_face's_outermost_heavy_atom_ang": -0.1, "binding_energy_eV": {"r²SCAN": 533.97, "HSE06": 533.95, "PBEsol": 534.15}, "shifts": [{"from": "the substrate's own line", "eV": {"r²SCAN": -0.38, "HSE06": -0.4, "PBEsol": -0.36}, "initial-state_part_in_r²SCAN_eV": -0.47, "final-state_part_in_r²SCAN_eV": 0.09}], "in_r²SCAN": {"bader_charge_without_and_with_the_hole_e": [-1.2, -0.72], "correction_for_the_hole's_images_already_included_eV": 2.82}}], "agreement_of_the_functionals": {"shifts_whose_sign_they_agree_on": 7, "shifts_whose_sign_they_disagree_on": 0, "other_shifts_within_0.1_eV_of_zero_in_one_or_more": 2, "their_mean_span": "0.07 eV, or 13% of the shifts' mean size"}, "clean_face's_top_atoms'_binding_energies_in_r²SCAN_eV": ["O bonded to H and 2 Hf, 2.6 Å deep: 535.39", "O bonded to H and 2 Hf, 1.3 Å deep: 536.52", "Hf bonded to 6 O, 3.3 Å deep: 20.79", "O bonded to H and Hf, 1.5 Å deep: 535.20", "Hf bonded to 7 O, 3.3 Å deep: 20.74", "O bonded to 3 Hf, 3.4 Å deep: 534.43", "O bonded to 4 Hf, 3.5 Å deep: 533.94", "O bonded to 4 Hf, 3.2 Å deep: 534.44"], "structure": {"about": "In Å, with z along the outward normal. The atoms with lines are numbered, and the rest of the species and the slab's nearest atoms follow.", "cell_ang": [[11.045, 0.0, 0.0], [-0.301, 10.819, 0.0], [0.0, 0.0, 25.0]], "atoms": ["Hf1 0.00 0.00 0.00", "N2 2.27 -0.25 -0.34", "C3 2.86 -1.49 0.21", "C4 0.55 1.86 1.66", "O5 0.54 0.91 -1.87", "Hf6 2.31 -0.41 -2.62", "O7 -1.74 -0.53 -1.06", "O8 -0.06 -1.89 0.36", "C -0.74 2.13 1.16", "C -1.60 1.09 1.58", "C -0.84 0.18 2.36", "C 0.49 0.64 2.39", "H -1.01 2.96 0.54", "H -2.65 0.99 1.33", "H -1.20 -0.75 2.78", "H 1.32 0.15 2.88", "H 1.42 2.47 1.51", "C 3.12 0.86 0.11", "H 4.16 0.73 -0.23", "H 2.76 1.81 -0.29", "H 3.14 0.94 1.20", "H 2.35 -2.36 -0.19", "H 2.78 -1.52 1.31", "H 3.93 -1.55 -0.04", "H -0.17 0.99 -2.53", "H 1.17 -8.22 -1.40", "Hf -0.91 -2.58 -1.33", "Hf -3.05 -0.33 -2.61", "O 4.37 -0.27 -2.44", "O 1.63 -0.23 -4.58", "O 0.77 -1.81 -2.23", "O 2.86 1.64 -3.18", "O 3.18 -2.37 -3.26", "O -1.74 -7.21 -1.36", "H -2.40 -7.03 -0.69", "H 0.34 -4.19 0.39", "H 0.69 -2.20 -3.18", "O -1.90 -2.01 -3.14", "O 1.43 -7.26 -1.38", "O -0.06 -4.43 -0.45", "H -3.45 -2.97 -0.44", "O -2.00 0.99 -3.78", "O -2.77 -3.54 -0.82", "O -4.32 -2.03 -2.21", "Hf -0.15 -5.82 -1.98", "O -4.07 1.49 -2.21", "Hf 5.09 1.47 -3.30", "Hf 2.29 1.56 -5.30"]}, "run_times": ["the ground state of a slab in VASP, in PBEsol and then r²SCAN and then HSE06, with its answer to a field (123 atoms): 1,877 s on 16 vCPUs (AMD EPYC).", "a core hole of a slab in VASP, in PBEsol and then r²SCAN and then HSE06, 8 runs (123 atoms): 1,160 to 2,430 s each on 16 vCPUs (AMD EPYC, Intel Xeon)."]}